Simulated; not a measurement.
{"formula": "Dy2S3", "space_group": "Pnma", "property": "refractive index and optical absorption", "method": {"name": "r²SCAN by independent particles, moved to HSE06's gap, without excitons, local fields, phonons or spin–orbit coupling", "program": "our DFT code"}, "notes": ["The 4f electrons of Dy are held in the core, so every transition from or to them is missing, and the real crystal can absorb light below these onsets.", "The onsets share the error of HSE06's gap. In our tests on six semiconductors with 4f electrons in the core, HSE06's gap was narrower than the measured one, mostly an edge of absorption, by 0.35 eV on average and by up to 0.6.", "The remaining notes are on the crystal's structure and ground state.", "A real form can lie above another if it is made at high pressure or temperature. DFT can also misrank two forms, as r²SCAN puts rutile above anatase, and hcp Co above bcc.", "Dy is calculated as trivalent, with its 4f electrons held in the core, so their moment and levels are left out. Its PAW file is pslibrary's, regenerated with an added f projector that was set by agreement with VASP."], "caution": "Some of these results are doubtful; see the notes after them.", "structure": {"cell": {"a": 7.303, "b": 3.876, "c": 15.158}, "sites": [["Dy", "4c", 0.1392, 0.25, 0.2049], ["Dy", "4c", 0.2661, 0.25, 0.9575], ["S", "4c", 0.0105, 0.25, 0.3927], ["S", "4c", 0.1521, 0.25, 0.7816], ["S", "4c", 0.377, 0.25, 0.5679]], "relaxed_in": "r²SCAN", "starting_structure": "a measured one from the Crystallography Open Database"}, "values": {"refractive_index_at_long_wavelengths": 2.65, "electronic_permittivity": 7.01, "refractive_index_at_589_nm": 2.87, "refractive_index_at_589_nm_by_polarisation": {"along a": 2.87, "along b": 2.85, "along c": 2.9}, "birefringence_at_long_wavelengths": 0.034, "birefringence_at_589_nm": 0.046, "abbe_number": null, "onset_of_direct_absorption_at_1_per_μm_eV": 2.1, "onset_above_band_gap_eV": 0.62, "onset_of_direct_absorption_at_10_per_μm_eV": 3.19, "direct_absorption_at_589_nm_per_μm": 1.0, "efficiency_of_an_ideal_solar_cell_0.5_μm_thick_by_direct_absorption_percent": 12.5}, "measured": ["Measured on Dy2S3 (γ, Th3P4-defect structure, I-43d): electronic permittivity 7.8."], "ground_state": {"method": "r²SCAN", "program": "our DFT code", "energy_above_hull_meV_per_atom": 13, "magnetic_order_without_4f_moments": "none"}, "notes_on_the_results": {"notes": ["Every transition is moved up by 0.44 eV, which makes the least direct gap 1.51 eV, as in HSE06. The band gap in HSE06 is 1.48 eV, and without phonons nothing is absorbed between the two.", "The transition across r²SCAN's least direct gap, at Γ, is forbidden or nearly so: its Kane energy 2|p|²/m is under 0.01 eV. The first transition at that point whose mean Kane energy is 1 eV or more lies 0.97 eV higher.", "Direct absorption that is under 1 per μm, but can still matter in a thick piece, begins at the least direct gap of 1.51 eV.", "Some polarisation reaches 1 per μm at 1.99 eV, and at 2.51 eV all of them do, a spread of 0.53 eV. By axis, it is first reached at 2.11 eV along a, 2.51 eV along b and 1.99 eV along c. In between, the strongest absorption falls back to 1.5 per μm, at 2.34 eV.", "Up to 9 eV, the mean ε₂, smoothed, has a peak of 11 at 6.8 eV.", "Light of 589 nm lies above the direct gap, so the index there is the real part of a complex one, which we haven't tested and which can change fast with the wavelength. The mean index rises by 0.1811 from 656 to 486 nm, for an Abbe number of 10.3, which doesn't count, since the crystal absorbs at or near those wavelengths.", "Sunlight (AM1.5G) offers 29.6 mA/cm² above the band gap of 1.48 eV, of which a film 500 nm thick on a mirror, with no reflection at its front, absorbs 11.7. With only the radiative loss of a perfect absorber with that gap, a film's efficiency would be 12.5%.", "The remaining notes are on the crystal's structure and ground state.", "The crystal lies 13 meV per atom above another structure of this formula, one built by analogy with a form of Tm₂S₃, in space group Ia-3.", "At its size, the gap in r²SCAN is typically 20 to 40% too narrow, by our tests, and can be under half the real one."], "on_the_method": {"known_error": "We have no test with 4f electrons held in the core, and in our tests on 54 other crystals with direct gaps over 1.2 eV, it missed the refractive index measured below the gap by 3% on average."}}, "run_times": {"this_property": ["Our DFT code, HSE06 single point with band energies (20 atoms, 32 k-points, bands at 4 k-points): 1.9 min on 32 vCPUs (AMD EPYC).", "Our DFT code, r²SCAN single point with independent-particle optics, 2 runs (20 atoms, 40 k-points): 64 s (1 k-point for the optics, 69 empty bands) and 12 min (121 empty bands) on 4 vCPUs (Intel Xeon).", "Together these used 1.9 vCPU-hours."]}}